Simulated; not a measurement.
{"formula": "SrPdCuAs2", "space_group": "P4/nmm", "property": "Bader charges", "method": {"name": "r²SCAN, with Bader's analysis of the density", "program": "our DFT code", "known_error": "In our tests on over 100 crystals, our DFT code's and VASP's mean charges of an element differed by 0.01 e in the median, and by about 0.3 e at most, in perchlorates, where our DFT code's match a calculation with all the electrons."}, "notes": ["Sites are numbered by element in the order of the structure's list, and are given only where an element's atoms differ by 0.05 e or more.", "A Bader charge is not an oxidation state: in a salt it's usually smaller, and in an alloy it also counts how the atoms share the space.", "Our own script averages the atoms' charges, and gives any maximum of the density on a bond between two like atoms of a non-metal or metalloid to those atoms.", "Electrons between the atoms, as in an electride, count as an atom's unless the density has a maximum there."], "values": {"mean_charges_e": {"Sr": 1.43, "Pd": -0.46, "Cu": 0.1, "As": -0.54}, "charges_of_unlike_sites_e": {"As1": -0.21, "As2": -0.87}, "mean_basin_volumes_Å3": {"Sr": 18.2, "Pd": 19.8, "Cu": 15.1, "As": 22.1}}, "structure": {"origin_choice": 2, "cell": {"a": 4.371, "c": 10.187}, "sites": [["Sr", "2c", 0.25, 0.25, 0.2465], ["Pd", "2c", 0.25, 0.25, 0.6236], ["Cu", "2a", 0.75, 0.25, 0], ["As", "2b", 0.75, 0.25, 0.5], ["As", "2c", 0.25, 0.25, 0.8734]], "relaxed_in": "r²SCAN", "starting_structure": "a calculated one from the Open Quantum Materials Database"}, "ground_state": {"method": "r²SCAN", "program": "our DFT code", "energy_above_hull_meV_per_atom": 12, "magnetic_order": "none"}, "run_times": {"this_property": ["Our DFT code, r²SCAN single point with Bader charges (10 atoms, 432 k-points): 32 s on 4 vCPUs (AMD EPYC)."]}}